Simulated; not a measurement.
{"formula": "MgP4O11", "space_group": "P2_1/c", "property": "elastic stiffness", "method": {"name": "r²SCAN, from the stresses under strains of about 1% with the atoms relaxed, at 0 K", "program": "dft", "known_error": "In our tests of r²SCAN on semiconductors and insulators without moments, the bulk modulus was typically 6% from the measured one (167 crystals), and the shear modulus 4%, mostly too high (57)."}, "notes": ["The constants are the independent ones, in Voigt's notation, with x along a and y in the plane of a and b.", "The first three moduli are a polycrystal's, as Hill's means of Reuss's and Voigt's bounds, and they give the sound speeds and the Debye temperature. The hydrostatic bulk modulus is a single crystal's, in the limit of zero pressure. The minimum conductivity is Cahill's estimate of what vibrations alone would carry in the same solid fully disordered, at high temperature, and isn't the crystal's.", "An elastically stable crystal can still have unstable vibrations.", "The remaining notes are on the crystal's structure and ground state.", "The gap in r²SCAN is typically 20 to 30% too narrow, by our tests."], "structure": {"cell": {"a": 5.367, "b": 22.275, "c": 7.466, "beta": 110.93}, "sites": [["Mg", "4e", 0.0012, 0.114, 0.1343], ["P", "4e", 0.306, 0.5712, 0.8062], ["P", "4e", 0.3296, 0.1788, 0.5565], ["P", "4e", 0.3962, 0.5358, 0.2013], ["P", "4e", 0.4018, 0.1947, 0.9704], ["O", "4e", 0.0749, 0.5741, 0.6291], ["O", "4e", 0.095, 0.1559, 0.4023], ["O", "4e", 0.1946, 0.1811, 0.0504], ["O", "4e", 0.2101, 0.5467, 0.3011], ["O", "4e", 0.2281, 0.5448, 0.9723], ["O", "4e", 0.2599, 0.1941, 0.737], ["O", "4e", 0.344, 0.6624, 0.4775], ["O", "4e", 0.3442, 0.066, 0.2529], ["O", "4e", 0.4211, 0.6357, 0.8775], ["O", "4e", 0.4425, 0.0367, 0.7013], ["O", "4e", 0.4714, 0.2343, 0.5058]], "relaxed_in": "r²SCAN", "starting_structure": "a measured one from the Crystallography Open Database"}, "values": {"bulk_modulus_GPa": 45.9, "shear_modulus_GPa": 28.1, "young_modulus_GPa": 70.1, "poisson_ratio": 0.25, "elastically_stable": true, "elastic_constants_GPa": {"C11": 60.7, "C12": 15.4, "C13": 16.9, "C22": 118, "C23": 40.1, "C33": 126, "C44": 38.9, "C55": 19.6, "C66": 19.8, "C15": 3.5, "C25": -5.2, "C35": 11.5, "C46": -8.1}, "density_g_per_cm3": 2.58, "hydrostatic_bulk_modulus_GPa": 42.0, "bulk_modulus_bounds_GPa": [42.0, 49.9], "shear_modulus_bounds_GPa": [25.2, 31.1], "universal_anisotropy_index": 1.4, "bulk_over_shear_modulus": 1.63, "young_moduli_along_x_y_z_GPa": [57.0, 98.4, 102], "linear_compressibilities_along_x_y_z_per_TPa": [14.1, 4.81, 4.89], "longitudinal_sound_speed_km_per_s": 5.68, "transverse_sound_speed_km_per_s": 3.3, "mean_sound_speed_km_per_s": 3.66, "debye_temperature_K": 463, "minimum_lattice_thermal_conductivity_W_per_m_K": 1.2}, "ground_state": {"method": "r²SCAN", "program": "dft", "energy_above_hull_meV_per_atom": 0, "magnetic_order": "none"}, "run_times": {"this_property": ["r²SCAN relaxation in a fixed cell for the elastic constants, 9 runs (64 atoms, 24 k-points): from 23 s (2 steps) to 75 s (7 steps) on 16 vCPUs, summing to 7.5 min."]}}